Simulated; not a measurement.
{"formula": "CuAlGeTe4", "space_group": "I-4", "property": "phonon spectrum", "method": {"name": "harmonic phonons by finite displacements in r²SCAN+rVV10", "program": "The DFT code for the forces and phonopy 4.13 for the interpolation, with our own scripts for the force constants and sums", "known_error": "In our tests of r²SCAN on insulators without moments, the highest optical frequency at Γ, without any longitudinal shift, was typically 1.3% from the measured one (91 crystals) and the entropy at 298 K 1.2% (62), with nine in ten within about 6 and 4%, but one soft polar mode was 30% too low."}, "notes": ["The force constants are from frozen waves at 4 distinct wavevectors, on a superlattice that is at least 11 Å across.", "The LO–TO splitting is from Born charges and ε∞ found by perturbation theory with r²SCAN.", "The optical frequencies at Γ are without the shift of the longitudinal modes.", "The sums over the modes are given whether or not the crystal survives to each temperature, and leave out anharmonicity and thermal expansion.", "An instability between the calculated wavevectors could be missed, as could a weak one to a uniform strain.", "The Debye temperature is that of a Debye spectrum with the same mean frequency, and can lie far from the usual one, which rests on the sound waves.", "The dispersion's lines are in the reciprocal axes of the conventional cell, and run from Γ up to the wave that doubles the primitive cell. A point with * is interpolated, which is least sure for the lowest branches, and can make a real mode imaginary. At ζ = 0 the longitudinal modes have their shift for that direction.", "Wavevectors q are in the reciprocal axes of the conventional cell.", "The values leave out spin–orbit coupling.", "The remaining notes are on the crystal's structure and ground state.", "r²SCAN+rVV10 puts Cu's and Ag's filled d levels too high, so such a compound's gap is typically 0.6 to 1.1 eV too narrow, and can close.", "With spin–orbit coupling a gap in r²SCAN+rVV10 is usually too narrow, so it needn't be nearer the real one than the gap without."], "structure": {"cell": {"a": 5.917, "c": 11.634}, "sites": [["Cu", "2a", 0, 0, 0], ["Al", "2c", 0, 0.5, 0.25], ["Ge", "2b", 0, 0, 0.5], ["Te", "8g", 0.2287, 0.2659, 0.8679]], "relaxed_in": "r²SCAN+rVV10", "starting_structure": "a calculated one, made by putting other elements into a structure from the Materials Project or the Crystallography Open Database and relaxing it with the learned potential PET-OMat"}, "values": {"has_imaginary_modes": false, "highest_frequency_cm-1": 329, "optical_frequencies_at_gamma_cm-1": [60, 60, 79, 82, 82, 107, 108, 132, 148, 152, 152, 159, 214, 214, 224, 281, 317, 317], "highest_longitudinal_frequency_at_gamma_cm-1": 325, "frequencies_at_zone_boundary_cm-1": {"q = (1/2, 1/2, 0)": [41, 42, 46, 51, 55, 56, 74, 80, 106, 124, 140, 140, 151, 154, 159, 215, 223, 227, 282, 319, 329], "q = (1/2, 0, 1/2)": [45, 53, 59, 63, 69, 74, 78, 86, 97, 110, 121, 136, 154, 157, 158, 216, 219, 222, 275, 322, 325], "q = (0, 0, 1)": [49, 49, 54, 54, 61, 67, 67, 72, 85, 115, 137, 144, 152, 152, 159, 217, 217, 232, 290, 328, 328]}, "dispersion_cm-1": {"(ζ, 0, 0)": {"ζ = 0": [0, 0, 0, 60, 61, 79, 81, 82, 107, 108, 132, 148, 152, 153, 159, 214, 218, 224, 281, 317, 325], "ζ = 1/4*": [28, 35, 41, 62, 66, 72, 80, 84, 103, 107, 129, 142, 153, 156, 158, 216, 219, 221, 278, 319, 324], "ζ = 1/2*": [49, 52, 55, 61, 70, 75, 80, 84, 95, 110, 123, 135, 154, 157, 158, 217, 219, 221, 275, 322, 325], "ζ = 3/4*": [51, 53, 55, 60, 65, 70, 74, 77, 88, 114, 131, 136, 153, 156, 158, 218, 219, 226, 283, 326, 327], "ζ = 1": [49, 49, 54, 54, 61, 67, 67, 72, 85, 115, 137, 144, 152, 152, 159, 217, 217, 232, 290, 328, 328]}, "(ζ, ζ, 0)": {"ζ = 0": [0, 0, 0, 60, 61, 79, 81, 82, 107, 108, 132, 148, 152, 153, 159, 214, 218, 224, 281, 317, 325], "ζ = 1/8*": [16, 22, 36, 62, 65, 71, 80, 84, 104, 109, 131, 145, 153, 155, 158, 215, 219, 223, 279, 318, 324], "ζ = 1/4*": [29, 43, 57, 60, 62, 65, 76, 82, 99, 113, 133, 141, 154, 156, 158, 216, 221, 222, 278, 320, 324], "ζ = 3/8*": [39, 47, 54, 56, 58, 59, 67, 83, 103, 119, 137, 140, 153, 154, 158, 216, 223, 224, 280, 320, 327], "ζ = 1/2": [41, 42, 46, 51, 55, 56, 74, 80, 106, 124, 140, 140, 151, 154, 159, 215, 223, 227, 282, 319, 329]}, "(0, 0, ζ)": {"ζ = 0": [0, 0, 0, 60, 60, 80, 81, 81, 107, 108, 132, 148, 152, 152, 161, 214, 214, 231, 291, 317, 317], "ζ = 1/4*": [15, 15, 24, 60, 60, 78, 80, 80, 100, 114, 134, 146, 152, 152, 161, 215, 215, 231, 291, 319, 319], "ζ = 1/2*": [28, 28, 45, 59, 59, 71, 75, 75, 93, 118, 138, 141, 152, 152, 161, 215, 215, 232, 291, 323, 323], "ζ = 3/4*": [41, 41, 57, 57, 60, 67, 70, 70, 88, 117, 138, 142, 152, 152, 160, 216, 216, 232, 290, 327, 327], "ζ = 1": [49, 49, 54, 54, 61, 67, 67, 72, 85, 115, 137, 144, 152, 152, 159, 217, 217, 232, 290, 328, 328]}}, "density_of_states": {"bin_width_cm-1": 20, "percent_of_modes": [0, 2, 15, 18, 6, 6, 9, 15, 0, 0, 8, 7, 0, 3, 2, 1, 9]}, "mean_frequency_cm-1": 144, "mean_frequency_by_element_cm-1": {"Cu": 123, "Al": 280, "Ge": 178, "Te": 107}, "debye_temperature_of_the_mean_frequency_K": 276, "widest_gap_cm-1": 53, "branch_groups": [{"branches": 15, "range_cm-1": [0, 161], "kinetic_energy_percent": {"Te": 72, "Cu": 20}}, {"branches": 3, "range_cm-1": [214, 232], "kinetic_energy_percent": {"Ge": 70, "Te": 29}}, {"branches": 1, "range_cm-1": [275, 291], "kinetic_energy_percent": {"Al": 85, "Te": 12}}, {"branches": 2, "range_cm-1": [317, 329], "kinetic_energy_percent": {"Al": 88, "Te": 11}}], "zero_point_energy_meV_per_atom": 26.8, "vibrational_free_energy_meV_per_atom": {"50 K": 26, "100 K": 20, "200 K": -5, "298 K": -41, "600 K": -195, "1000 K": -457}, "vibrational_entropy_J_per_K_mol_atoms": {"50 K": 6.7, "100 K": 16.4, "200 K": 30.4, "298 K": 39.6, "600 K": 56.6, "1000 K": 69.2}, "isochoric_heat_capacity_J_per_K_mol_atoms": {"50 K": 10.4, "100 K": 17.5, "200 K": 22.3, "298 K": 23.7, "600 K": 24.6, "1000 K": 24.8}, "isochoric_specific_heat_at_298_K_J_per_g_K": 0.246, "mean_on_site_force_constant_N_per_m": {"Cu": 64, "Al": 135, "Ge": 158, "Te": 113}, "rms_displacement_along_one_axis_at_298_K_Å": {"Cu": 0.129, "Al": 0.115, "Ge": 0.106, "Te": 0.11}, "rms_displacement_along_one_axis_at_0_K_Å": {"Cu": 0.052, "Al": 0.055, "Ge": 0.043, "Te": 0.041}, "rms_displacement_by_axis_at_298_K_Å": {"Cu": {"c": 0.132, "perpendicular to c": 0.127}, "Al": {"c": 0.109, "perpendicular to c": 0.117}, "Ge": {"c": 0.106, "perpendicular to c": 0.105}, "Te": {"c": 0.109, "perpendicular to c": 0.11}}}, "ground_state": {"method": "r²SCAN+rVV10", "program": "dft", "energy_above_hull_meV_per_atom": 0, "magnetic_order": "none"}, "notes_on_the_results": {"notes": ["The zone's boundary is listed only where a wave doubles the cell. The softest mode there has 76% of its kinetic energy on Te and 12% on Cu."]}, "run_times": {"this_property": ["r²SCAN+rVV10 single point (7 atoms, 256 k-points): 17 s on 4 vCPUs (AMD EPYC).", "r²SCAN+rVV10 single point, 50 runs: from 11 s (7 atoms, 256 k-points) to 33 s (14 atoms, 128 k-points) on 16 vCPUs (AMD EPYC), summing to 18 min.", "r²SCAN DFPT permittivity and Born charges with their ground state (7 atoms, 128 k-points, 432-point k-mesh for the density and further k-points of its own for the field's response): 2.3 min on 4 vCPUs (AMD EPYC 9R45).", "phonopy, phonon spectrum and thermal properties from given force constants (7 atoms): 3 s on 4 vCPUs (AMD EPYC).", "phonopy, phonon density of states from given force constants (7 atoms): 2 s on 4 vCPUs (AMD EPYC).", "phonopy, phonon dispersion from given force constants (7 atoms): 2 s on 4 vCPUs (AMD EPYC).", "Together these used 4.9 vCPU-hours."]}}